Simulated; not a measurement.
{"formula": "SrYInCl6", "space_group": "P-31c", "property": "refractive index and optical absorption", "method": {"name": "r²SCAN+rVV10 by independent particles, moved to HSE06's gap, without excitons, local fields, phonons or spin–orbit coupling", "program": "dft", "known_error": "In our tests on 54 crystals with direct gaps over 1.2 eV, it missed the refractive index measured below the gap by 3% on average, while Abbe numbers were about a quarter too high, and absorption near the edge was often only half the measured."}, "notes": ["The onsets rest on HSE06's gap, which is too narrow in such halides, and leave out excitons, which lower a real edge and so take back part of that error. In our tests on five, that gap lay from 1.5 eV under the measured edge of absorption to 0.3 above it.", "The remaining notes are on the crystal's structure and ground state.", "The gap of a halide in r²SCAN+rVV10 is typically 25 to 35% too narrow, by our tests."], "structure": {"cell": {"a": 7.307, "c": 12.51}, "sites": [["Sr", "2c", "1/3", "2/3", 0.25], ["Y", "2d", "2/3", "1/3", 0.25], ["In", "2b", 0, 0, 0], ["Cl", "12i", 0.0251, 0.3811, 0.6298]], "relaxed_in": "r²SCAN+rVV10", "starting_structure": "a calculated one from the Alexandria database"}, "values": {"refractive_index_at_long_wavelengths": 1.77, "electronic_permittivity": 3.14, "refractive_index_at_589_nm": 1.82, "refractive_index_at_589_nm_by_polarisation": {"across c": 1.82, "along c": 1.8}, "birefringence_at_long_wavelengths": 0.022, "birefringence_at_589_nm": 0.022, "abbe_number": 24, "onset_of_direct_absorption_at_1_per_μm_eV": 4.62, "onset_above_band_gap_eV": 0.2, "onset_of_direct_absorption_at_10_per_μm_eV": 4.77, "direct_absorption_at_589_nm_per_μm": 0, "efficiency_of_an_ideal_solar_cell_0.5_μm_thick_by_direct_absorption_percent": 0.0}, "ground_state": {"method": "r²SCAN+rVV10", "program": "dft", "energy_above_hull_meV_per_atom": 60, "magnetic_order": "none"}, "notes_on_the_results": {"notes": ["Every transition is moved up by 0.66 eV, which makes the least direct gap 4.53 eV, as in HSE06. The band gap in HSE06 is 4.42 eV, and without phonons nothing is absorbed between the two.", "The transition across r²SCAN+rVV10's least direct gap, at Γ, is weak: its Kane energy 2|p|²/m is 0.59 eV, as a mean over polarisations (0.00 across c and 1.8 along c). The first transition at that point whose mean Kane energy is 1 eV or more lies 0.12 eV higher.", "Some polarisation reaches 1 per μm at 4.55 eV, and at 4.66 eV all of them do, a spread of 0.11 eV. By axis, it is first reached at 4.66 eV across c and 4.55 eV along c.", "Up to 12 eV, the mean ε₂, smoothed by 0.1 eV, has 5 peaks, of which the lowest in energy and the most prominent are 3.4 at 5.0 eV, 2.1 at 6.0 eV, 4.3 at 7.1 eV and 3.3 at 10.1 eV."]}, "run_times": {"this_property": ["HSE06 single point with band energies (18 atoms, 12 k-points, bands at 3 k-points): 20 s on 16 vCPUs (AMD EPYC).", "r²SCAN+rVV10 single point with independent-particle optics (18 atoms, 48 k-points, 196 bands, k·p interpolation between the k-points): 2.3 min on 4 vCPUs (Intel Xeon).", "r²SCAN+rVV10 single point with independent-particle optics (18 atoms, 48 k-points, 1 k-point for the optics, 68 empty bands): 60 s on 4 vCPUs (Intel Xeon).", "Together these used 19 vCPU-minutes."]}}